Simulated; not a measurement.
{"formula": "In2SeS", "space_group": "P3m1", "property": "lattice thermal conductivity", "of": {"temperature_K": 300}, "method": {"name": "harmonic phonons by finite displacements in r²SCAN+rVV10", "program": "Our DFT code for the forces and phonopy 4.13 for the interpolation, with our own scripts for the force constants and sums", "known_error": "In our tests of r²SCAN, 11 of 136 crystals with a measured structure had an imaginary mode, and in 7 crystals whose lowest mode was at 20i to 73i cm⁻¹, VASP's lay within 9 cm⁻¹ of it."}, "caution": "The crystal's structure or ground state is in some doubt; see the notes after the results.", "structure": {"cell": {"a": 4.01, "c": 9.244}, "sites": [["In", "1a", 0, 0, 0], ["In", "1b", "1/3", "2/3", 0.4262], ["Se", "1a", 0, 0, 0.5609], ["S", "1b", "1/3", "2/3", 0.1664]], "relaxed_in": "r²SCAN+rVV10", "starting_structure": "a calculated one from the Alexandria database"}, "values": {"conductivity_W_per_m_K": null}, "ground_state": {"method": "r²SCAN+rVV10", "program": "our DFT code", "energy_above_hull_meV_per_atom": 159, "magnetic_order": "none"}, "notes_on_the_results": {"notes": ["No conductivity was calculated, since the Boltzmann equation needs every phonon to be real.", "There are imaginary modes at 1 of the 4 wavevectors that were calculated. The lowest calculated mode is 12i cm⁻¹ at A. It has 68% of its kinetic energy on In, 22% on Se and 10% on S, and moves the atoms mostly perpendicular to c. So the crystal would probably distort at 0 K, unless zero-point motion prevents it. Heat can make such a structure stable, which harmonic phonons can't show. The interpolation between the waves goes down to 26i cm⁻¹, which may be its own error.", "The remaining notes are on the crystal's structure and ground state.", "At its size, the gap in r²SCAN+rVV10 is typically 20 to 40% too narrow, by our tests, and can be under half the real one."]}, "run_times": {"this_property": ["Our DFT code, r²SCAN+rVV10 single point (4 atoms, 576 k-points): 16 s on 4 vCPUs (AMD EPYC).", "Our DFT code, r²SCAN+rVV10 single point, 28 runs: from 15 s (4 atoms, 576 k-points) to 45 s (8 atoms, 288 k-points) on 16 vCPUs (AMD EPYC), summing to 13 min.", "Our DFT code, r²SCAN DFPT permittivity and Born charges with their ground state (4 atoms, 144 k-points, further k-points of its own for the field's response): 23 s on 4 vCPUs (Intel Xeon 6975P-C).", "phonopy, phonon spectrum and thermal properties from given force constants (4 atoms): 2 s on 4 vCPUs (AMD EPYC).", "phonopy, phonon density of states from given force constants (4 atoms): 1 s on 4 vCPUs (AMD EPYC).", "Together these used 3.5 vCPU-hours."]}}